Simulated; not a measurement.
{"formula": "BaCaAg3", "space_group": "Cmcm", "property": "relaxed structure and formation energy", "method": {"name": "r²SCAN", "program": "dft", "known_error": "On alloys and other crystals with few anions or none in our tests, it missed measured formation enthalpies by 0.05 eV per atom and volumes by 1.5% on average. Its competing phases and elements may have used any of our builds. Put on one zero, their energies agreed within 0.13 meV per atom in nine of ten, but about one magnetic run in fifty ended in another state."}, "notes": ["A learned potential took the relaxation's first steps, and DFT finished it. No distortion of lower symmetry was looked for, except any that an order of spins or orbitals brings, so the crystal may be unstable against one.", "The hull is built from a list of measured and predicted phases of these elements, in the same method. Most of those were relaxed by a learned potential and then loosely by DFT, which in a few left the potential's cell as it was.", "In our tests the cohesive energies of 22 transition metals missed by 0.4 eV per atom on average, and a compound carries its elements' errors in proportion.", "The states at the Fermi level are averaged over about 0.1 eV.", "A label such as Ag1 counts that element's sites, in the structure's order.", "The formation energy is relative to bcc Ba, fcc Ca and fcc Ag.", "Our list of phases has no other structure of this formula, so none was compared."], "structure": {"cell": {"a": 4.25, "b": 28.364, "c": 4.737}, "sites": [["Ba", "4c", 0, 0.0758, 0.25], ["Ca", "4c", 0, 0.7926, 0.25], ["Ag", "4c", 0, 0.3738, 0.25], ["Ag", "4c", 0, 0.4737, 0.25], ["Ag", "4c", 0, 0.6805, 0.25]], "relaxed_in": "r²SCAN", "before_relaxation": {"source": "a calculated one from the Alexandria database", "space_group": "Cmcm", "cell": {"a": 4.285, "b": 28.833, "c": 4.743}, "sites": [["Ba", "4c", 0, 0.0758, 0.25], ["Ca", "4c", 0, 0.7925, 0.25], ["Ag", "4c", 0, 0.3735, 0.25], ["Ag", "4c", 0, 0.4733, 0.25], ["Ag", "4c", 0, 0.6824, 0.25]]}}, "values": {"formation_energy_eV_per_atom": -0.279, "energy_above_hull_meV_per_atom": 17, "cohesive_energy_eV_per_atom": 2.83, "band_gap_eV": 0.0, "states_at_fermi_level_per_eV_per_atom": 0.48, "unenhanced_sommerfeld_coefficient_mJ_per_K2_per_mol_of_atoms": 1.14, "density_g_per_cm3": 5.83, "volume_Å3_per_atom": 28.56, "magnetic_order": "none", "dimensions_of_bonding": 3, "is_polar": false, "nearest_neighbours_Å": {"Ag–Ag": 2.8, "Ca–Ag": 3.13, "Ba–Ag": 3.48}, "neighbours": {"Ba": "12 Ag at 3.48 to 3.65 Å", "Ca": "7 Ag (2 at 3.13, 1 at 3.18 and 4 at 3.27 Å) and 4 Ca at 4.00 Å", "Ag1": "3 Ag at 2.83 Å, 2 Ca at 3.13 Å and 4 Ba at 3.49 Å", "Ag2": "3 Ag (2 at 2.80 and 1 at 2.83 Å) and 6 Ba (4 at 3.48 and 2 at 3.59 Å)", "Ag3": "2 Ag at 2.83 Å (114° apart), 5 Ca (1 at 3.18 and 4 at 3.27 Å) and 2 Ba at 3.65 Å"}, "lowest_mixture_of_other_formulas": [{"formula": "BaAg2", "space_group": "P6/mmm", "share_of_atoms": 0.6, "formation_energy_eV_per_atom": -0.291, "structure_is_from": "the Materials Project"}, {"formula": "CaAg", "space_group": "Cmcm", "share_of_atoms": 0.4, "formation_energy_eV_per_atom": -0.306, "structure_is_from": "the Materials Project"}], "energy_above_that_mixture_meV_per_atom": 17}, "notes_on_the_results": {"notes": ["The BaAg₂ in the mixture lies 7 meV per atom below a measured form, which is in space group Imma (COD 2009180).", "The relaxed crystal is itself among the listed phases, one from Alexandria.", "No lower state came from starting with parallel spins."]}, "run_times": {"relaxation_and_ground_state": ["The learned potential PET-MAD, first guess at the structure, which DFT may not use (10 atoms): 12 s on 4 vCPUs (AMD EPYC).", "r²SCAN single point, 4 runs (10 atoms): from 18 s (120 k-points, light settings) to 34 s (120 k-points, spin-polarised, light settings) on 4 vCPUs (AMD EPYC), summing to 96 s.", "r²SCAN single point (10 atoms, 432 k-points): 12 s on 16 vCPUs (AMD EPYC).", "r²SCAN relaxation, 2 runs (10 atoms, 5 steps): 16 s (160 k-points) and 22 s (432 k-points) on 16 vCPUs (AMD EPYC).", "r²SCAN single point with band energies (10 atoms, 243 k-points, bands at 177 k-points): 16 s on 16 vCPUs (AMD EPYC).", "Together these used 25 vCPU-minutes."]}}